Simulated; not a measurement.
{"formula": "Nb2Co2AlSb", "space_group": "I-42d", "property": "electronic permittivity and Born charges", "method": {"name": "HSE06 perturbation theory, with the ions held, on the structure from r²SCAN", "program": "dft", "known_error": "In our tests of HSE06 on 19 crystals without moments, the electronic permittivity was typically 2% from the measured one, and at worst 35% too low."}, "notes": ["The indices and the reflectance, at normal incidence, hold well below the gap and above the vibrations, and the polarisability is by Clausius and Mossotti's relation. A single permittivity is a mean over directions, and the single index and the reflectance follow from the mean electronic permittivity. The principal indices are listed lowest first, and the birefringence is their spread.", "Tensors have x along a and y in the plane of a and b, and a Born tensor is that of the atom at its site's listed position, with a row for each direction of the field.", "The structure's stability wasn't tested in HSE06.", "The values leave out spin–orbit coupling.", "The remaining notes are on the crystal's structure and ground state.", "r²SCAN puts the magnetic metals Cr, Fe and Co too low in energy beside many of their compounds, so one that has been made can seem unstable, most of all where that element is among its competing phases.", "In an intermetallic compound, boride, carbide or silicide of a transition metal, the gap in r²SCAN can be too wide as well as too narrow."], "caution": "Some of these results are doubtful; see the notes after them.", "structure": {"cell": {"a": 5.827, "c": 11.654}, "sites": [["Nb", "8c", 0, 0, 0.2434], ["Co", "8d", 0.2448, 0.25, 0.125], ["Al", "4a", 0, 0, 0], ["Sb", "4b", 0, 0, 0.5]], "relaxed_in": "r²SCAN", "starting_structure": "a calculated one from the Open Quantum Materials Database"}, "values": {"electronic_permittivity": 20.7, "refractive_index": 4.55, "principal_refractive_indices": [4.548, 4.548, 4.551], "birefringence": 0.003, "reflectance_below_the_gap": 0.409, "electronic_polarisability_Å3_per_formula_unit": 20.5, "electronic_permittivity_tensor": [[20.7, 0, 0], [0, 20.7, 0], [0, 0, 20.7]], "born_charges_e": [{"site": "Nb", "mean": 4.32, "tensor": [[4.52, 0.55, 0], [0.7, 4.18, 0], [0, 0, 4.27]]}, {"site": "Co", "mean": -5.9, "tensor": [[-5.93, 0, 0], [0, -5.93, 0.08], [0, -0.18, -5.83]]}, {"site": "Al", "mean": 1.45, "tensor": [[1.5, 0.09, 0], [-0.09, 1.5, 0], [0, 0, 1.36]]}, {"site": "Sb", "mean": 1.69, "tensor": [[1.65, -0.2, 0], [0.2, 1.65, 0], [0, 0, 1.77]]}]}, "ground_state": {"method": "r²SCAN", "program": "dft", "energy_above_hull_meV_per_atom": 40, "magnetic_order": "none"}, "notes_on_the_results": {"notes": ["Those differ slightly, which adds to the error of any difference between the runs, and can by itself fail a check.", "The field's first k-mesh was too coarse, so HSE06's response is from a finer one.", "Where the gap without exact exchange is narrow or closed, as it is here, HSE06's electronic permittivity can be far off."]}, "run_times": {"this_property": ["HSE06 single point (12 atoms, 36 k-points): 11 s on 16 vCPUs (AMD EPYC).", "HSE06 DFPT permittivity and Born charges with their ground state (12 atoms, 36 k-points): 19 min on 16 vCPUs (Intel Xeon).", "r²SCAN DFPT permittivity and Born charges with their ground state (12 atoms, 36 k-points): 5.4 min on 4 vCPUs (Intel Xeon).", "r²SCAN DFPT permittivity and Born charges with their ground state (12 atoms, 147 k-points, further k-points of its own for the field's response): 47 s on 16 vCPUs (AMD EPYC).", "HSE06 DFPT permittivity and Born charges with their ground state (12 atoms, 147 k-points, further k-points of its own for the field's response): 7.5 min on 32 vCPUs (AMD EPYC).", "Together these used 9.8 vCPU-hours."]}}